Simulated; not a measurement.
{"formula": "La2TiO5", "space_group": "Pnma", "property": "point defect", "of": {"defect": "N on O's site", "site": ["O", "4c", 0.2618, 0.25, 0.3758]}, "method": {"name": "r²SCAN supercell at one k-point, searched from several starting structures in PBEsol, relaxed in VASP, given its energies by single points in our DFT code, corrected for its size, and set against HSE06's band edges", "program": "VASP 6.6.1 for the supercells' structures, with our DFT code for their energies, our DFT code for the band edges and the permittivity, and pydefect 0.10.1 for the correction", "known_error": "Twenty-four acceptors' levels were 0.26 eV from measured ones on average, and mostly too deep; formation energies were 0.5 eV off for Schottky and Frenkel pairs, nearly all in halides, and a like calculation of neutral oxygen vacancies was 0.8 eV off. All those tests but the oxygen vacancies' had VASP's energies for the supercells, and not our DFT code's. The cells weren't relaxed again in our DFT code, which would usually change the energies only slightly. A capture's relaxation and emission peak are more sensitive to that."}, "notes": ["Its structure at a charge of +1 isn't described here, and may differ by bonds that are broken or made. No charge more positive than +3 was calculated, though it may reach one, so a level may be missing, and the formation energy too high. Only the nearest neighbours are listed, so longer bonds may be left out. In such a compound of Ti, HSE06's gap may be too wide as well as too narrow, and the levels' depths err with it. The edges' error also passes into the formation energies of charged states, and of those with a shallow or localised carrier.", "The remaining notes are on the crystal's structure and ground state.", "In a wide-gap oxide of Ti, V, Nb, Ta, Mo or W, the gap in r²SCAN is typically 0 to 15% below the measured edge of absorption, by our tests."], "caution": "Some of these results are doubtful; see the notes after them.", "structure": {"cell": {"a": 11.038, "b": 3.929, "c": 11.431}, "sites": [["La", "4c", 0.096, 0.25, 0.2157], ["La", "4c", 0.1364, 0.25, 0.5608], ["Ti", "4c", 0.1935, 0.25, 0.8722], ["O", "4c", 0.0385, 0.25, 0.8299], ["O", "4c", 0.2264, 0.25, 0.0337], ["O", "4c", 0.2618, 0.25, 0.3758], ["O", "4c", 0.2811, 0.25, 0.7298], ["O", "4c", 0.4915, 0.25, 0.102]], "relaxed_in": "r²SCAN", "starting_structure": "a measured one from the Crystallography Open Database"}, "values": {"host_band_gap_eV": 5.12, "stable_charges": null, "transition_levels": [{"charges": "+3/+2", "above_valence_band_eV": null, "below_conduction_band_eV": null}, {"charges": "+2/+1", "above_valence_band_eV": null, "below_conduction_band_eV": null}, {"charges": "+1/0", "above_valence_band_eV": null, "below_conduction_band_eV": null}, {"charges": "0/-1", "above_valence_band_eV": 2.04, "below_conduction_band_eV": 3.08}], "formation_energy_with_fermi_level_at_valence_band_top_eV": {"+3": null, "+2": null, "+1": null, "0": 1.87, "-1": 3.91}, "formation_energy_with_fermi_level_in_mid_gap_eV": 1.35, "growth_for_these_energies": {"favours_the_defect": "most", "chemical_potentials_from_elements_at_0_K_eV": {"N": -1.03, "O": -4.08}, "in_equilibrium_with": ["N₂ gas at 1000 K and 1 bar", "solid La₂O₃ from the Materials Project", "solid TiN from the Materials Project"]}, "unpaired_electrons": {"+3": null, "+2": null, "+1": 0, "0": 1, "-1": 0}, "capture_of_a_carrier": {"charge_before": 0, "captures": "electron", "zero_phonon_line_eV": 3.08, "relaxation_energy_eV": 1.34, "mean_phonon_energy_meV": 57, "huang_rhys_factor": 23.5, "classical_barrier_to_nonradiative_capture_eV": 0.57, "emission_peak_if_radiative_eV": 1.74, "emission_width_at_300_K_eV": 0.73}}, "ground_state": {"method": "r²SCAN", "program": "our DFT code", "energy_above_hull_meV_per_atom": 0, "magnetic_order": "none"}, "notes_on_the_results": {"notes": ["Charges from +3 to −1 were calculated, in a supercell of 96 atoms whose images lie 11.0 Å apart. There, at one mean-value k-point, away from Γ, VASP relaxed 18 defect structures with PBEsol, and then, with r²SCAN, the best at each charge that the defect held. A relaxation stops, often at its first step in the second functional, once it is predicted to gain under 4 meV more in the first or 8 meV in the second, and that gain is counted. One that runs out of steps may have up to 50 meV left. The size correction (after Kumagai and Oba) uses a static permittivity of 15 to 72 by axis. Of three sites it is on the one that is lowest at a charge of −1, by 0.49 and 0.88 eV in PBEsol. Its other charges were started only there, and on another site its levels may differ. Of the five sites that O has, only three were calculated.", "Aligned by the mean electrostatic potential, HSE06's valence-band top lies 0.69 eV below r²SCAN's, and its conduction-band bottom 0.60 eV above r²SCAN's, whose gap is 3.84 eV with the supercell's settings. Unless it is said below, a deep level stays put while those edges move, so its depth changes by that edge's shift.", "The formation energies and levels are from single points in our DFT code with r²SCAN, at the same k-point, on the structures that VASP relaxed: the perfect cell's and the defect's at charges of +3, +2, +1, 0 and −1. The elements' energies are our DFT code's too, as the chemical potentials are. The structures, the spins, the orbitals that decide which states count and the relaxation that follows a capture are VASP's. So are r²SCAN's own gap and band edges above, and the energy by which the perfect crystal traps a carrier, which therefore compares only roughly with the energies here.", "At a charge of −1, it has 2 Ti at 1.92 Å and 2 La at 2.53 to 2.57 Å, where O had 2 Ti at 2.03 Å and 2 La at 2.53 to 2.59 Å. At a charge of 0, with one unpaired electron and 64% of the atoms' spin on one N, it has 2 Ti at 2.04 Å and 2 La at 2.66 to 2.76 Å, where O had 2 Ti at 2.03 Å and 2 La at 2.53 to 2.59 Å. At a charge of +2, with one unpaired electron and 85% of the atoms' spin on one N and one O, it has 1 O at 1.38 Å and 1 Ti at 2.00 Å, where O had 2 Ti at 2.03 Å and 2 La at 2.53 to 2.59 Å (of which 2 La are now 2.74 to 3.23 Å away and 1 Ti is now 2.44 Å away), and lies 0.6 Å off the site, and one O atom has moved 1.0 Å towards the defect's site. At a charge of +3, it has 2 O at 1.45 to 1.50 Å, 1 Ti at 2.10 Å and 1 La at 2.43 Å, where O had 2 Ti at 2.03 Å and 2 La at 2.53 to 2.59 Å (of which 1 La is now 2.98 Å away and 1 Ti is now 3.12 Å away), and lies 1.1 Å off the site, and one O atom has moved 1.1 Å towards the defect's site.", "At a charge of 0 the defect can capture an electron from the conduction-band bottom, which frees 3.08 eV. The atoms then move, by 2.7 amu^½ Å in mass-weighted distance, and give 1.34 eV to phonons, so the emission peaks at 1.74 eV. Of that relaxation, 0.35 eV is the correction for the cell's size, mostly for the ions' polarisation beyond it. The motion and its forces are only those within the cell. By the forces that set off that motion, the phonons' mean energy is 57 meV, and so the Huang–Rhys factor is 24. That makes the band 0.65 eV wide at half its height in the cold, and 0.73 eV at 300 K. The two states' parabolas cross 0.57 eV up, which is the classical barrier to capture without light. Any error in HSE06's gap passes into these energies. Stiff modes rule the phonons' mean energy, so the Huang–Rhys factor is a lower bound. The electron is taken from its band's edge, though by this method it first traps itself in this crystal, by 0.76 eV, which would lower the zero-phonon line by as much. In our tests in GaN, this method's emission peaks were 0.15 to 0.9 eV too low.", "The closed shell at a charge of +1 came out unstable beside a stable open one, from whose structure it wasn't started. So a lower form or spin of it may have been missed, and its energy and levels aren't settled.", "These numbers aren't settled, and are only for information. With the Fermi level at the valence-band top, the formation energy came out at 0.14 eV at a charge of +1.", "N₂ and O₂ are taken as no richer than at 1000 K and 1 bar, and all else is at 0 K. With the Fermi level near enough to the valence-band top, or less than 1.21 eV below the conduction-band bottom, its energy is below zero, so it would form until it had pushed the Fermi level back.", "With two or more holes, this defect may have a lower structure than the search found, since the atoms around it can then bond or move in more ways than were tried. So the values that this is likeliest to change aren't given, and the others are for the structures that were found."]}, "run_times": {"this_property": ["Our DFT code, r²SCAN single point, 7 runs: from 21 s (32 atoms, 20 k-points) to 2.6 min (96 atoms, 1 k-point, spin-polarised) on 4 vCPUs, summing to 8.7 min.", "Our DFT code, HSE06 single point with band energies (32 atoms, 12 k-points, bands at 2 k-points): 4.9 min on 16 vCPUs (AMD EPYC).", "Our DFT code, r²SCAN single point with band energies (32 atoms, 48 k-points, bands at 4 k-points): 12 s on 16 vCPUs (AMD EPYC).", "Our DFT code, r²SCAN DFPT Γ-point phonons, permittivity and Born charges with their ground state (32 atoms, 20 k-points, further k-points of its own for the field's response): 1.9 min on 16 vCPUs (AMD EPYC).", "pydefect, finite-size charge corrections, 21 runs: 2 to 5 s each on 4 vCPUs, summing to 71 s.", "Its runs, timed or not, include those on the perfect crystal, and any on an element, but not those behind its hull of competing phases."]}}